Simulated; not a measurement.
{"formula": "Cu2Au8Zn", "space_group": "C2/m", "property": "electric field gradients and quadrupole couplings", "method": {"name": "r²SCAN", "program": "dft", "known_error": "These runs use's own PAW data, which differ from the ground state's."}, "notes": ["The gradients are for atoms at rest. Vzz is the tensor's principal value of largest size. A coupling is the size of eQVzz/h, for the isotope's tabulated quadrupole moment Q (Stone, IAEA, INDC(NDS)-0833, 2021). A site's number counts its element's sites in the structure's order.", "Spin–orbit coupling is left out, which can move the gradients at and beside Au. In our tests it moved some heavy elements' by next to nothing, and Bi's in Bi₂Se₃ by over half."], "caution": "Some of these results are doubtful; see the notes after them.", "structure": {"cell": {"a": 14.082, "b": 4.131, "c": 6.444, "beta": 107.96}, "sites": [["Cu", "4i", 0.2765, 0, 0.3625], ["Au", "4i", 0.1008, 0, 0.4571], ["Au", "4i", 0.1788, 0, 0.9255], ["Au", "4i", 0.3547, 0, 0.7967], ["Au", "4i", 0.4542, 0, 0.2692], ["Zn", "2a", 0, 0, 0]], "relaxed_in": "r²SCAN", "starting_structure": "a calculated one from the Alexandria database"}, "values": {"sites": {"Cu": {"Vzz_1e21_V_per_m2": -0.68, "asymmetry": 0.16, "isotope": "63Cu", "quadrupole_coupling_size_MHz": 3.59, "highest_NQR_line_MHz": 1.8}, "Au1": {"Vzz_1e21_V_per_m2": -6.03, "asymmetry": 0.94, "Vzz_axis": "along b", "isotope": "197Au", "quadrupole_coupling_size_MHz": 79.8, "highest_NQR_line_MHz": 45.4}, "Au2": {"Vzz_1e21_V_per_m2": -3.98, "asymmetry": 0.66, "Vzz_axis": "along b", "isotope": "197Au", "quadrupole_coupling_size_MHz": 52.7, "highest_NQR_line_MHz": 28.2}, "Au3": {"Vzz_1e21_V_per_m2": -8.75, "asymmetry": 0.99, "isotope": "197Au", "quadrupole_coupling_size_MHz": 116, "highest_NQR_line_MHz": 66.7}, "Au4": {"Vzz_1e21_V_per_m2": -5.61, "asymmetry": 0.55, "Vzz_axis": "at 51° to its shortest bond (to Cu)", "isotope": "197Au", "quadrupole_coupling_size_MHz": 74.1, "highest_NQR_line_MHz": 38.9}, "Zn": {"Vzz_1e21_V_per_m2": -2.28, "asymmetry": 0.43, "isotope": "67Zn", "quadrupole_coupling_size_MHz": 6.72, "highest_NQR_line_MHz": 1.95}}}, "ground_state": {"method": "r²SCAN", "program": "dft", "energy_above_hull_meV_per_atom": 19, "magnetic_order": "none"}, "notes_on_the_results": {"notes": ["At Au1, a coarser mesh of k-points changes the gradient by 8%.", "At Au2, a coarser mesh of k-points changes the gradient by 14%.", "By Löwdin's projections in the DFT code, Au1's d orbitals hold 9.78 electrons, and dxy + dx²−y² − (dxz + dyz)/2 − dz² is +0.01, with z along the axis of Vzz; Au3's d orbitals hold 9.78 electrons, and dxy + dx²−y² − (dxz + dyz)/2 − dz² is +0.01, with z along the axis of Vzz; Au4's d orbitals hold 9.78 electrons, and dxy + dx²−y² − (dxz + dyz)/2 − dz² is 0.00, with z along the axis of Vzz. These counts move charge from anions to cations, so they compare only between sites with like neighbours, and to about 0.03 electron. A positive imbalance makes Vzz more positive, but uneven p orbitals, which aren't counted, often outweigh it.", "The gradient at Au1, Au2, Au3 and Au4 is less sure than the known error says. Those of linear gold(I) were 11 to 38% too small, and those of square-planar gold(III) up to 1.9 mm/s off, most of all where the measured one is near zero.", "At Cu and Zn, a coarser mesh of k-points may change the gradient by up to a quarter, or by 0.04 × 10²¹ V/m² where it is small.", "Where the asymmetry is near 1, Vzz's sign and axis say little."]}, "run_times": {"this_property": ["r²SCAN single point with electric field gradients (11 atoms, 1,152 k-points): 36 s on 16 vCPUs (Intel Xeon).", "r²SCAN single point with electric field gradients on a coarser k-mesh as a check (11 atoms, 560 k-points): 2.7 min on 4 vCPUs (Intel Xeon).", "r²SCAN single point (11 atoms, 512 k-points): 22 s on 16 vCPUs (AMD EPYC).", "Together these used 26 vCPU-minutes."]}}